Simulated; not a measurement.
{"formula": "CaMn2(P2O7)2", "space_group": "P1", "property": "band gap", "method": {"name": "HSE06, without phonons or spin–orbit coupling", "program": "dft", "known_error": "In our tests on 44 magnetic insulators of 3d metals, HSE06 missed the measured gap, mostly an edge of absorption, by 0.7 eV on average, and was usually too wide."}, "notes": ["Whether the gap is direct is judged in the zone of the magnetic cell, which is twice as large as the crystal's primitive cell and folds its bands.", "Excitations within a partly filled d shell can absorb light far below this gap.", "The remaining notes are on the crystal's structure and ground state.", "r²SCAN+U can choose the wrong magnetic order, or give one to a crystal that really has none."], "caution": "The crystal's structure or ground state is in some doubt; see the notes after the results.", "structure": {"cell": {"a": 5.027, "b": 6.824, "c": 8.61, "alpha": 101.14, "beta": 103.92, "gamma": 105.01}, "sites": [["Ca", "1a", -0.0138, -0.0088, -0.0262], ["Mn", "1a", 0.3555, 0.6401, 0.8815], ["Mn", "1a", 0.9422, 0.1808, 0.607], ["P", "1a", 0.4122, 0.2599, 0.3917], ["P", "1a", 0.5339, 0.1966, 0.8733], ["P", "1a", 0.7941, 0.6548, 0.6303], ["P", "1a", 0.9198, 0.6081, 0.1222], ["O", "1a", 0.023, 0.5441, 0.6818], ["O", "1a", 0.0591, 0.6481, 0.2993], ["O", "1a", 0.1161, 0.683, 0.0162], ["O", "1a", 0.228, 0.2103, 0.5034], ["O", "1a", 0.2544, 0.2142, 0.2125], ["O", "1a", 0.2792, 0.2831, 0.8303], ["O", "1a", 0.4435, 0.9946, 0.9237], ["O", "1a", 0.5803, 0.5116, 0.4573], ["O", "1a", 0.6495, 0.1546, 0.4177], ["O", "1a", 0.6294, 0.6651, 0.7592], ["O", "1a", 0.6786, 0.7111, 0.076], ["O", "1a", 0.6953, 0.1694, 0.7487], ["O", "1a", 0.7646, 0.3567, 0.0387], ["O", "1a", 0.9321, 0.8744, 0.6257]], "relaxed_in": "r²SCAN+U (U = 1.7 eV on Mn)", "starting_structure": "a calculated one from the Materials Project"}, "values": {"band_gap_eV": 3.05, "gap_type": "direct", "least_direct_gap_eV": 3.05, "sizes_of_the_largest_moments_within_atomic_spheres_μB": {"Mn": 3.33}}, "ground_state": {"method": "r²SCAN+U", "program": "dft", "energy_above_hull_meV_per_atom": 86, "band_gap_eV": 1.66, "magnetic_order": "antiferromagnetic"}, "notes_on_the_results": {"notes": ["The remaining notes are on the crystal's structure and ground state.", "Another structure of this formula, one from the Materials Project in space group P1 too but with its atoms arranged differently, lies 58 meV per atom below the crystal."]}, "run_times": {"this_property": ["HSE06 single point with band energies (42 atoms, 24 k-points, bands at 4 k-points, spin-polarised): 88 s on 32 vCPUs (AMD EPYC)."]}}